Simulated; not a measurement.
{"material": "Ta₂Ni on AlGaAs₂(110)", "family": "metallic compounds on III–V and II–VI semiconductors", "design": {"semiconductor": "AlGaAs2", "face": "(110)", "contact": "Ta2Ni"}, "name": "Ta₂Ni on AlGaAs₂(110)", "semiconductor": "AlGaAs2", "semiconductor_face": "(110)", "contact": "Ta2Ni", "contact_structure": "relaxed from COD 1524530", "contact_space_group": "I4/mcm", "spin": "none, so any magnetic order is left out", "terminating_element": null, "segregated_element": null, "method": "Periodic cells of alternating semiconductor and contact, each with two interfaces and its own orientation of the contact, which takes the strain. The learned potential PET-MAD chose each cell's endings and arrangement. Our DFT code then relaxed all but the semiconductor's middle in r²SCAN (PAW, 480 eV). A barrier joins r²SCAN's Fermi level to the bulk's HSE06 band edges through the electrostatic potential in that middle, with spin–orbit coupling in the valence edge. It and the interface energy are means of the cell's two interfaces. The interface energy is against the bulk semiconductor and the strained contact, whose strain energy is the learned potential's, at the chemical potentials given, which are in the middle of any range that is left free, and against the pure element for any added atoms. That with no reservoir has each cell at the potentials that favour it least, of those that the two crystals allow with the difference between the two mixed elements held as given. A relaxation has settled once its forces are under 0.12 eV/Å and the next step promises under 0.03 eV, or once they are under 0.35 eV/Å and two steps have gained under 0.03 eV.", "check_against_measurements": {"summary": "This method failed its comparison with measurements on such contacts. Against 47 published barriers of cleanly laid contacts on III–V crystals, nearly all pure metals and two on an antimony-covered face, it was 0.30 eV off (root mean square), and 0.19 eV too low on average. The difference between two contacts on one crystal was 0.22 eV off, which is worse than the 0.17 eV of predicting none, though the difference between two semiconductors under one metal did beat that. These compounds, the ordered alloys and interface energies are unchecked. So these values are this method's, and aren't known to be a real contact's.", "properties": {}}, "notes": ["with one cell, the barrier is that of the arrangement found, and another search could give a different one", "arsenic's chemical potential is against its layers as r²SCAN relaxed them, which lie much further apart than in grey arsenic", "every interface is clean and at 0 K; the search lets the outer 3 to 4 Å of each crystal mix, which for a reactive metal can take up most or all of the contact, as that may be only 11 Å thick", "the search is short and can miss the lowest arrangement, and the barriers have no image lowering or band bending", "the k-mesh is shifted to leave out the zone's centre, so states at a band's very edge aren't sampled; a negative barrier means that the Fermi level lies in the band, and its size is rough", "VASP supplied the band edges' small steps from the k-mesh to the true extrema, and the spin–orbit shift", "the two mixed elements' chemical potentials differ as the energies of formation of AlAs and GaAs do, or as nearly as the contact allows", "AlGaAs₂ is an ordered crystal, which stands for the alloy with equal parts", "a parent compound's calculated gap is 0.2 to 0.4 eV too narrow, so this crystal's is probably narrower than the real alloy's"], "electron_barrier_eV": 0.87, "hole_barrier_eV": 0.87, "hse06_band_gap_eV": 1.74, "interface_energy_J_per_m2": 1.04, "interface_energy_with_no_reservoir_J_per_m2": 1.27, "values_are": "means over the cells", "cells_without_a_result": 0, "barrier_standard_error_eV": 0.14, "barrier_standard_error_is": "from the 0.14 eV by which such a contact's cells usually scatter", "chemical_potentials_against_the_elements_eV": {"Al": -0.79, "Ga": -0.45, "As": -0.45, "Ta": -0.19, "Ni": -0.38}, "cells": [{"contact_face": "(100)", "contact_strains_percent": [5.9, -4.4], "area_angstrom2": 91.0, "formula": "Al28As52Ga24Ni31Ta48", "electron_barrier_eV": 0.87, "hole_barrier_eV": 0.87, "interface_energy_J_per_m2": 1.04, "k_mesh": [4, 2, 1], "largest_force_eV_per_angstrom": 0.065, "relaxation_settled": true, "thickest_mixed_layer_angstrom": 0.8, "contact_atoms": 79, "contact_atoms_over_3.6_angstrom_from_the_semiconductors": 42, "structure_from_the_learned_potential": {"lattice_angstrom": [[8.029, 0.0, 0.0], [0.0, 11.333, 0.0], [1.186, 3.837, 38.639]], "species": ["Ni", "Ni", "Ni", "Ni", "Ni", "Ni", "Ta", "Ta", "Ta", "Ta", "Ta", "Ta", "Ta", "Ta", "Ta", "Ta", "Ta", "Ta", "Ni", "Ni", "Ni", "Ni", "Ni", "Ni", "As", "Al", "Al", "As", "Al", "Al", "Ni", "As", "As", "As", "As", "Ga", "As", "Ga", "As", "Ga", "Ga", "Al", "Al", "Al", "Al", "As", "As", "As", "As", "Ga", "As", "Ga", "As", "Ga", "As", "Ga", "As", "Al", "Al", "Al", "Al", "As", "As", "As", "As", "Ga", "As", "Ga", "As", "Ga", "As", "Ga", "As", "Al", "Al", "Al", "Al", "As", "As", "As", "As", "Ga", "As", "Ga", "As", "Ga", "As", "Ga", "As", "Al", "Al", "Al", "Al", "As", "As", "As", "As", "Ga", "As", "Ga", "As", "Ga", "As", "Ga", "As", "As", "As", "As", "As", "Al", "Al", "Al", "Al", "Ga", "Ga", "As", "As", "Ga", "Ga", "As", "As", "As", "As", "Al", "Al", "Al", "Al", "As", "As", "Ni", "Ni", "Ni", "Ni", "Ni", "Ni", "Ta", "Ta", "Ta", "Ta", "Ta", "Ta", "Ta", "Ta", "Ta", "Ta", "Ta", "Ta", "Ni", "Ni", "Ni", "Ni", "Ni", "Ni", "Ta", "Ta", "Ta", "Ta", "Ta", "Ta", "Ta", "Ta", "Ta", "Ta", "Ta", "Ta", "Ni", "Ni", "Ni", "Ni", "Ni", "Ni", "Ta", "Ta", "Ta", "Ta", "Ta", "Ta", "Ta", "Ta", "Ta", "Ta", "Ta", "Ta"], "cartesian_positions_angstrom": [[6.146, 10.213, -16.301], [4.797, 0.768, -16.304], [7.491, 8.326, -16.295], [3.435, 2.669, -16.283], [0.806, 6.434, -16.279], [2.127, 4.548, -16.261], [7.635, 4.179, -15.377], [4.654, 4.922, -15.362], [7.304, 1.124, -15.316], [4.986, 7.975, -15.306], [1.967, 8.685, -15.289], [2.3, 0.436, -15.287], [7.376, 6.796, -14.265], [4.894, 2.283, -14.277], [7.607, 9.814, -14.207], [2.277, 6.042, -14.193], [4.668, 10.594, -14.214], [1.954, 3.083, -14.14], [6.13, 4.528, -13.259], [7.483, 2.684, -13.232], [4.822, 6.41, -13.235], [3.488, 8.272, -13.191], [0.807, 0.812, -13.196], [2.157, 10.225, -13.108], [0.352, 4.823, -12.593], [6.409, 0.624, -12.591], [1.201, 8.01, -12.492], [3.852, 4.347, -12.502], [5.933, 8.41, -12.465], [3.143, 1.115, -12.47], [5.344, 2.6, -11.816], [0.24, 10.273, -11.741], [4.029, 10.014, -11.701], [6.008, 7.102, -10.265], [1.924, 7.164, -10.203], [3.938, 5.72, -10.237], [2.144, 1.514, -10.064], [8.025, 5.658, -10.13], [6.021, 1.411, -9.948], [0.121, 11.529, -9.677], [4.029, 11.351, -9.609], [6.017, 8.4, -8.095], [1.959, 8.429, -8.065], [2.073, 2.903, -8.034], [6.014, 2.909, -8.002], [4.032, 4.347, -8.126], [0.018, 4.258, -8.092], [8.008, 9.85, -7.953], [4.0, 9.751, -7.865], [8.029, 0.0, -6.022], [6.022, 7.089, -6.022], [8.029, 5.667, -6.022], [6.022, 1.422, -6.022], [4.015, 0.0, -6.022], [2.007, 7.089, -6.022], [4.015, 5.667, -6.022], [2.007, 1.422, -6.022], [6.022, 8.5, -4.015], [6.022, 2.833, -4.015], [2.007, 8.5, -4.015], [2.007, 2.833, -4.015], [8.029, 9.911, -4.015], [8.029, 4.245, -4.015], [4.015, 9.911, -4.015], [4.015, 4.245, -4.015], [8.029, 0.0, -2.007], [6.022, 7.089, -2.007], [8.029, 5.667, -2.007], [6.022, 1.422, -2.007], [4.015, 0.0, -2.007], [2.007, 7.089, -2.007], [4.015, 5.667, -2.007], [2.007, 1.422, -2.007], [6.022, 8.5, 0.0], [6.022, 2.833, 0.0], [2.007, 8.5, 0.0], [2.007, 2.833, 0.0], [8.029, 9.911, 0.0], [8.029, 4.245, 0.0], [4.015, 9.911, 0.0], [4.015, 4.245, 0.0], [8.029, 0.0, 2.007], [6.022, 7.089, 2.007], [8.029, 5.667, 2.007], [6.022, 1.422, 2.007], [4.015, 0.0, 2.007], [2.007, 7.089, 2.007], [4.015, 5.667, 2.007], [2.007, 1.422, 2.007], [6.022, 8.5, 4.015], [6.022, 2.833, 4.015], [2.007, 8.5, 4.015], [2.007, 2.833, 4.015], [8.029, 9.911, 4.015], [8.029, 4.245, 4.015], [4.015, 9.911, 4.015], [4.015, 4.245, 4.015], [8.029, 0.0, 6.022], [6.022, 7.089, 6.022], [8.029, 5.667, 6.022], [6.022, 1.422, 6.022], [4.015, 0.0, 6.022], [2.007, 7.089, 6.022], [4.015, 5.667, 6.022], [2.007, 1.422, 6.022], [4.006, 4.107, 7.871], [8.018, 4.151, 7.919], [8.022, 9.932, 8.094], [4.018, 10.013, 8.133], [2.053, 8.586, 8.021], [5.999, 8.565, 8.039], [1.974, 2.763, 8.06], [6.004, 2.738, 8.082], [4.101, 5.726, 9.604], [0.136, 5.842, 9.606], [2.162, 7.16, 10.012], [6.105, 7.086, 10.012], [7.972, 11.357, 10.112], [3.88, 11.373, 10.248], [1.878, 1.513, 10.206], [5.94, 1.449, 10.246], [3.876, 4.372, 11.66], [0.104, 4.661, 11.713], [5.809, 2.801, 12.413], [2.924, 6.799, 12.459], [1.06, 2.396, 12.461], [6.215, 6.47, 12.478], [3.738, 10.066, 12.542], [0.214, 10.528, 12.57], [2.009, 4.597, 13.072], [3.354, 2.651, 13.156], [0.62, 6.518, 13.169], [4.708, 0.814, 13.223], [7.35, 8.414, 13.244], [5.996, 10.256, 13.256], [1.832, 8.813, 14.092], [4.533, 5.024, 14.127], [2.139, 0.433, 14.154], [7.452, 4.219, 14.153], [4.731, 8.036, 14.198], [7.242, 1.201, 14.229], [4.842, 2.381, 15.266], [2.146, 6.156, 15.246], [1.817, 3.075, 15.252], [7.136, 6.861, 15.262], [4.507, 10.652, 15.337], [7.494, 9.923, 15.355], [1.98, 10.276, 16.222], [3.295, 8.397, 16.226], [0.665, 0.832, 16.244], [4.646, 6.504, 16.235], [5.994, 4.614, 16.242], [7.344, 2.726, 16.249], [6.174, 0.49, 17.235], [0.805, 8.028, 17.196], [3.484, 4.259, 17.189], [3.16, 1.198, 17.205], [5.81, 8.737, 17.235], [0.481, 4.972, 17.19], [5.81, 3.074, 18.323], [0.466, 10.617, 18.33], [3.136, 6.849, 18.311], [0.823, 2.378, 18.324], [3.489, 9.94, 18.33], [6.167, 6.147, 18.324], [0.64, 6.496, 19.287], [3.318, 2.725, 19.3], [5.991, 10.28, 19.306], [1.981, 4.611, 19.292], [4.654, 0.838, 19.309], [7.332, 8.386, 19.293], [7.516, 4.261, 20.267], [2.161, 0.488, 20.276], [4.827, 8.047, 20.266], [4.472, 4.962, 20.277], [7.152, 1.185, 20.27], [1.803, 8.728, 20.275], [7.147, 6.844, 21.362], [1.82, 3.078, 21.402], [4.488, 10.635, 21.402], [2.134, 6.136, 21.395], [4.812, 2.365, 21.407], [7.506, 9.929, 21.373]]}, "structure_relaxed_in_r2scan": {"lattice_angstrom": [[8.029, 0.0, 0.0], [0.0, 11.333, 0.0], [1.19, 3.852, 38.694]], "species": ["Ni", "Ni", "Ni", "Ni", "Ni", "Ni", "Ta", "Ta", "Ta", "Ta", "Ta", "Ta", "Ta", "Ta", "Ta", "Ta", "Ta", "Ta", "Ni", "Ni", "Ni", "Ni", "Ni", "Ni", "As", "Al", "Al", "As", "Al", "Al", "Ni", "As", "As", "As", "As", "Ga", "As", "Ga", "As", "Ga", "Ga", "Al", "Al", "Al", "Al", "As", "As", "As", "As", "Ga", "As", "Ga", "As", "Ga", "As", "Ga", "As", "Al", "Al", "Al", "Al", "As", "As", "As", "As", "Ga", "As", "Ga", "As", "Ga", "As", "Ga", "As", "Al", "Al", "Al", "Al", "As", "As", "As", "As", "Ga", "As", "Ga", "As", "Ga", "As", "Ga", "As", "Al", "Al", "Al", "Al", "As", "As", "As", "As", "Ga", "As", "Ga", "As", "Ga", "As", "Ga", "As", "As", "As", "As", "As", "Al", "Al", "Al", "Al", "Ga", "Ga", "As", "As", "Ga", "Ga", "As", "As", "As", "As", "Al", "Al", "Al", "Al", "As", "As", "Ni", "Ni", "Ni", "Ni", "Ni", "Ni", "Ta", "Ta", "Ta", "Ta", "Ta", "Ta", "Ta", "Ta", "Ta", "Ta", "Ta", "Ta", "Ni", "Ni", "Ni", "Ni", "Ni", "Ni", "Ta", "Ta", "Ta", "Ta", "Ta", "Ta", "Ta", "Ta", "Ta", "Ta", "Ta", "Ta", "Ni", "Ni", "Ni", "Ni", "Ni", "Ni", "Ta", "Ta", "Ta", "Ta", "Ta", "Ta", "Ta", "Ta", "Ta", "Ta", "Ta", "Ta"], "cartesian_positions_angstrom": [[6.151, 10.202, -16.34], [4.8, 0.749, -16.336], [7.492, 8.321, -16.321], [3.445, 2.655, -16.322], [0.806, 6.426, -16.331], [2.126, 4.535, -16.308], [7.65, 4.147, -15.394], [4.634, 4.929, -15.386], [7.303, 1.076, -15.348], [4.986, 7.994, -15.324], [1.956, 8.687, -15.288], [2.331, 0.42, -15.289], [7.356, 6.767, -14.32], [4.941, 2.288, -14.326], [7.579, 9.799, -14.202], [2.257, 6.045, -14.252], [4.709, 10.592, -14.209], [1.987, 3.083, -14.169], [6.131, 4.53, -13.294], [7.531, 2.705, -13.263], [4.781, 6.382, -13.299], [3.459, 8.264, -13.228], [0.846, 0.828, -13.231], [2.167, 10.231, -13.151], [0.349, 4.83, -12.601], [6.462, 0.642, -12.625], [1.192, 8.01, -12.493], [3.867, 4.299, -12.527], [5.884, 8.376, -12.492], [3.187, 1.119, -12.478], [5.463, 2.646, -11.829], [0.309, 10.309, -11.757], [3.986, 9.993, -11.704], [6.009, 7.131, -10.242], [1.897, 7.146, -10.194], [3.949, 5.723, -10.258], [2.151, 1.531, -10.062], [7.998, 5.636, -10.139], [6.007, 1.409, -9.945], [0.125, 11.546, -9.678], [4.022, 11.354, -9.617], [6.02, 8.41, -8.096], [1.953, 8.428, -8.073], [2.076, 2.898, -8.034], [6.006, 2.912, -8.006], [4.028, 4.361, -8.118], [0.016, 4.255, -8.079], [8.006, 9.863, -7.955], [3.995, 9.758, -7.867], [8.029, 0.0, -6.022], [6.022, 7.089, -6.022], [8.029, 5.667, -6.022], [6.022, 1.422, -6.022], [4.015, 0.0, -6.022], [2.007, 7.089, -6.022], [4.015, 5.667, -6.022], [2.007, 1.422, -6.022], [6.022, 8.5, -4.015], [6.022, 2.833, -4.015], [2.007, 8.5, -4.015], [2.007, 2.833, -4.015], [8.029, 9.911, -4.015], [8.029, 4.245, -4.015], [4.015, 9.911, -4.015], [4.015, 4.245, -4.015], [8.029, 0.0, -2.007], [6.022, 7.089, -2.007], [8.029, 5.667, -2.007], [6.022, 1.422, -2.007], [4.015, 0.0, -2.007], [2.007, 7.089, -2.007], [4.015, 5.667, -2.007], [2.007, 1.422, -2.007], [6.022, 8.5, 0.0], [6.022, 2.833, 0.0], [2.007, 8.5, 0.0], [2.007, 2.833, 0.0], [8.029, 9.911, 0.0], [8.029, 4.245, 0.0], [4.015, 9.911, 0.0], [4.015, 4.245, 0.0], [8.029, 0.0, 2.007], [6.022, 7.089, 2.007], [8.029, 5.667, 2.007], [6.022, 1.422, 2.007], [4.015, 0.0, 2.007], [2.007, 7.089, 2.007], [4.015, 5.667, 2.007], [2.007, 1.422, 2.007], [6.022, 8.5, 4.015], [6.022, 2.833, 4.015], [2.007, 8.5, 4.015], [2.007, 2.833, 4.015], [8.029, 9.911, 4.015], [8.029, 4.245, 4.015], [4.015, 9.911, 4.015], [4.015, 4.245, 4.015], [8.029, 0.0, 6.022], [6.022, 7.089, 6.022], [8.029, 5.667, 6.022], [6.022, 1.422, 6.022], [4.015, 0.0, 6.022], [2.007, 7.089, 6.022], [4.015, 5.667, 6.022], [2.007, 1.422, 6.022], [4.002, 4.102, 7.863], [8.017, 4.165, 7.919], [8.022, 9.922, 8.078], [4.023, 10.025, 8.127], [2.064, 8.583, 8.023], [5.996, 8.557, 8.048], [1.966, 2.761, 8.067], [6.011, 2.745, 8.081], [4.077, 5.716, 9.598], [0.128, 5.858, 9.608], [2.16, 7.176, 10.011], [6.073, 7.075, 10.008], [7.941, 11.333, 10.114], [3.889, 11.39, 10.27], [1.846, 1.491, 10.188], [5.942, 1.481, 10.225], [3.806, 4.337, 11.644], [0.168, 4.672, 11.712], [5.743, 2.788, 12.432], [2.944, 6.788, 12.461], [1.062, 2.402, 12.443], [6.275, 6.477, 12.482], [3.752, 10.038, 12.552], [0.212, 10.547, 12.591], [2.012, 4.608, 13.11], [3.318, 2.651, 13.206], [0.651, 6.524, 13.187], [4.667, 0.798, 13.266], [7.385, 8.431, 13.255], [5.996, 10.262, 13.271], [1.852, 8.806, 14.127], [4.569, 5.032, 14.11], [2.123, 0.453, 14.196], [7.414, 4.213, 14.135], [4.769, 8.042, 14.231], [7.219, 1.185, 14.265], [4.84, 2.41, 15.278], [2.176, 6.143, 15.244], [1.793, 3.095, 15.25], [7.141, 6.823, 15.266], [4.484, 10.665, 15.35], [7.521, 9.906, 15.36], [1.985, 10.276, 16.255], [3.301, 8.393, 16.252], [0.666, 0.837, 16.278], [4.654, 6.499, 16.249], [5.996, 4.614, 16.272], [7.338, 2.727, 16.266], [6.197, 0.51, 17.235], [0.827, 8.048, 17.195], [3.508, 4.268, 17.196], [3.14, 1.174, 17.206], [5.793, 8.709, 17.226], [0.46, 4.964, 17.197], [5.796, 3.073, 18.37], [0.462, 10.612, 18.366], [3.128, 6.838, 18.341], [0.844, 2.396, 18.35], [3.507, 9.942, 18.362], [6.187, 6.147, 18.366], [0.647, 6.501, 19.307], [3.318, 2.725, 19.318], [5.994, 10.279, 19.319], [1.989, 4.616, 19.321], [4.655, 0.836, 19.333], [7.332, 8.388, 19.319], [7.543, 4.267, 20.268], [2.174, 0.504, 20.292], [4.837, 8.054, 20.274], [4.464, 4.947, 20.287], [7.141, 1.19, 20.264], [1.791, 8.72, 20.278], [7.132, 6.827, 21.407], [1.807, 3.076, 21.444], [4.474, 10.619, 21.436], [2.17, 6.159, 21.437], [4.842, 2.373, 21.442], [7.531, 9.963, 21.408]]}}], "notes_on_the_results": {"notes": ["the search could add or remove atoms at the chemical potentials given, as if from a reservoir, and the interface energy includes what that gained; had the two crystals been their only source, with pure elements left over or the alloy's proportions shifted, the same cells would give 1.27 J/m², or less if those elements reacted in turn"]}, "run_times": ["structure search with the learned potential PET-MAD (183 atoms): 908 s on 16 vCPUs (AMD EPYC).", "r²SCAN relaxation in our DFT code (183 atoms): 656 s on 16 vCPUs (AMD EPYC).", "r²SCAN single point in our DFT code (183 atoms): 467 s on 60 vCPUs (AMD EPYC)."]}